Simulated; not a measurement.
{"formula": "Sr3Ti2MoO9", "space_group": "C2/m", "property": "electric field gradients and quadrupole couplings", "method": {"name": "r²SCAN+U (U = 1.4 eV on Ti and 2.7 eV on Mo)", "program": "dft", "known_error": "In our tests on 74 crystals, none a known magnet or with a U, 83 quadrupole couplings lay typically 10% from the measured ones, but small ones can be far off, and in four salts with nearly degenerate d orbitals Fe's Mössbauer splittings were mostly 1.6 to 3 times too large."}, "notes": ["The gradients are for atoms at rest. Vzz is the tensor's principal value of largest size. A coupling is the size of eQVzz/h, for the isotope's tabulated quadrupole moment Q (Stone, IAEA, INDC(NDS)-0833, 2021). A site's number counts its element's sites in the structure's order.", "The gradients are those of the magnetic state, whose order, uneven filling of the orbitals or slight distortion can give a site a gradient or an asymmetry that the structure's symmetry forbids. Where it makes a site's atoms differ, the largest is given. An NQR line leaves out the hyperfine field of that order, which would split it.", "The remaining notes are on the crystal's structure and ground state.", "The gap in r²SCAN+U may be too narrow, but a U on Mo or W can also open a gap in a crystal that is really a metal.", "r²SCAN+U can choose the wrong magnetic order, or give one to a crystal that really has none.", "With a U, an order of the d orbitals can distort a crystal far more than it really does."], "caution": "Some of these results are doubtful; see the notes after them.", "values": {"sites": {"Sr1": {"Vzz_1e21_V_per_m2": -0.93, "asymmetry": 0.41, "isotope": "87Sr", "quadrupole_coupling_size_MHz": 6.88, "highest_NQR_line_MHz": 1.13}, "Sr2": {"Vzz_1e21_V_per_m2": 0.89, "asymmetry": 0.72, "isotope": "87Sr", "quadrupole_coupling_size_MHz": 6.54, "highest_NQR_line_MHz": 1.04}, "Ti": {"Vzz_1e21_V_per_m2": -1.09, "asymmetry": 0.03, "Vzz_axis": "towards a neighbouring O", "isotope": "49Ti", "quadrupole_coupling_size_MHz": 6.48, "highest_NQR_line_MHz": 1.39}, "Mo": {"Vzz_1e21_V_per_m2": -9.72, "asymmetry": 0.03, "isotope": "95Mo", "quadrupole_coupling_size_MHz": 5.17, "highest_NQR_line_MHz": 1.55}, "O1": {"Vzz_1e21_V_per_m2": 1.97, "asymmetry": 0.01, "isotope": "17O", "quadrupole_coupling_size_MHz": 1.22, "highest_NQR_line_MHz": 0.367}, "O2": {"Vzz_1e21_V_per_m2": 1.86, "asymmetry": 0.38, "isotope": "17O", "quadrupole_coupling_size_MHz": 1.15, "highest_NQR_line_MHz": 0.336}, "O3": {"Vzz_1e21_V_per_m2": 3.45, "asymmetry": 0.0, "isotope": "17O", "quadrupole_coupling_size_MHz": 2.14, "highest_NQR_line_MHz": 0.641}, "O4": {"Vzz_1e21_V_per_m2": -2.88, "asymmetry": 0.83, "isotope": "17O", "quadrupole_coupling_size_MHz": 1.78, "highest_NQR_line_MHz": 0.485}}}, "structure": {"cell": {"a": 9.687, "b": 5.559, "c": 6.848, "beta": 90.68}, "sites": [["Sr", "2a", 0, 0, 0], ["Sr", "4i", 0.3334, 0, 0.6704], ["Ti", "4i", 0.3325, 0, 0.164], ["Mo", "2c", 0, 0, 0.5], ["O", "2b", 0, 0.5, 0], ["O", "4e", 0.25, 0.25, 0], ["O", "4i", 0.1739, 0, 0.3296], ["O", "8j", 0.0809, 0.2522, 0.6713]], "relaxed_in": "r²SCAN+U (U = 1.4 eV on Ti and 2.7 eV on Mo)", "starting_structure": "a calculated one from the Alexandria database"}, "ground_state": {"method": "r²SCAN+U", "program": "dft", "energy_above_hull_meV_per_atom": 7, "magnetic_order": "antiferromagnetic"}, "notes_on_the_results": {"notes": ["Where the asymmetry is near 1, Vzz's sign and axis say little.", "The remaining notes are on the crystal's structure and ground state.", "The crystal's relaxation began in space group P-3m1 with 15 atoms in the primitive cell, and didn't keep that symmetry.", "The electrons with a U may settle in several states, and this is the lowest that a search found in this cell."]}, "run_times": {"this_property": ["r²SCAN+U single point with electric field gradients (30 atoms, 120 k-points, spin-polarised): 53 s on 16 vCPUs (AMD EPYC)."]}}